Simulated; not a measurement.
{"material": "amorphous Sc₀.₉Sr₀.₁O₁.₄₅ on 4H-SiC", "family": "amorphous insulators on GaN and silicon carbide", "design": {"channel": "4H-SiC", "host": "Sc", "guest": "Sr", "share": 0.1, "nitrogen": 0}, "what": "band alignment of amorphous Sc₀.₉Sr₀.₁O₁.₄₅ on 4H-SiC(0001)", "method": "The line-up is the mean of 10 stacks in r²SCAN, and the insulator's edges are the median of 6 vibrating cells in dielectric-dependent PBE0. All were quenched with the learned potential PET-MAD. The channel's edges are HSE06's, with spin–orbit coupling. The code is our DFT code, but for the channel's lattice and spin–orbit shift and the permittivity, which are VASP's. The interfaces are abrupt, with no interlayer. A stack has a gap if r²SCAN gives it over 0.3 eV at its one k-point. The others are averaged in, and the barriers are unsound if they are the majority. The optical permittivity is from r²SCAN in VASP.", "check_against_measurements": {"summary": "Barriers for holes were compared with 18 photoemission values from three groups, mostly of simple oxides on GaN. A change of insulator within one group's values was 0.63 eV off, against 1.03 eV for predicting no change, but among the metal oxides alone it was hardly better than predicting no change. Barriers for electrons failed the same check (1.6 eV off, no better than no change), and oxynitrides, the interface's own dipole and the other properties are unchecked.", "properties": {"barrier for holes": {"bar": "missed, with an error in a change of 0.63 eV, where 0.5 was allowed and predicting no change gives 1.03", "least_change_taken_as_resolved": "0.65 eV"}}, "failed": {"barrier for electrons": "an error in a change of 1.63 eV, against a bar of 0.50 and 1.60 for predicting no change"}}, "known_limit": "Against 12 measured cases on GaN and SiC, ten of this method's conduction edges were within about 0.8 eV, as often high as low. MgO's was about 3 eV too low, and that of an oxide of Al and Ti 1.5 eV too high. So a change in the barrier for electrons between insulators was no better than predicting none.", "caveats": ["By our own rule, a cell is partly crystallised if its cations' strongest Bragg peak is over half a perfect crystal's. Glassy ones have 0.15 to 0.4 of it, and some lie between.", "The hybrid's gaps of these glasses can miss those of real films by about 2 eV either way. Silica's is 9.9 eV against a measured 8.9 (Afanas'ev and Stesmans, 2000), and MgO's barriers on GaN are 2.3 eV for holes and 0.1 for electrons, against a measured 1.2 and 2.8 (Supardan and colleagues, 2019)."], "percent_of_stacks_with_a_gap": 100.0, "channel_gap_ev": 3.137, "values": {"electron_barrier_ev": 0.581, "hole_barrier_ev": 2.194, "insulator_gap_ev": 5.912}, "standard_errors_of_sampling": {"electron_barrier_ev": 0.121, "hole_barrier_ev": 0.119, "insulator_gap_ev": 0.108}, "partly_crystallised_but_counted_with_the_rest": {"stacks": "0 of 10", "cells_of_the_glass": "0 of 6"}, "definitions": "The barrier for holes is the channel's valence edge less the insulator's, and that for electrons is the insulator's conduction edge less the channel's. By our own rule, the glass's valence edge passes over one filled level for every 20 anions, which in oxides usually puts it 0.2 to 0.7 eV under the highest, and with nitrogen can put it further. Its conduction edge passes over up to as many empty levels that are spread over fewer than ten atoms.", "run_times": ["r²SCAN and HSE06 on the channel's crystal in our DFT code (8 atoms): 8 s on 16 vCPUs (Intel Xeon).", "melt, quench and vibrations of the glass with PET-MAD, 6 runs (103 atoms): 1,212 to 1,484 s each on 4 vCPUs (Intel Xeon).", "r²SCAN relaxation of the glass in our DFT code, 6 runs (103 atoms): 167 to 566 s each on 16 vCPUs (AMD EPYC, Intel Xeon).", "levels of the glass in our DFT code, once with HSE06 and twice with dielectric-dependent PBE0, 6 runs (103 atoms): 235 to 528 s each on 16 vCPUs (AMD EPYC, Intel Xeon).", "melt and quench of the insulator on the channel with PET-MAD, 10 runs (278 atoms): 946 to 2,512 s each on 16 vCPUs (AMD EPYC, Intel Xeon).", "r²SCAN relaxation of the stack in our DFT code, 10 runs (374 atoms): 227 to 465 s each on 16 vCPUs (AMD EPYC, Intel Xeon)."]}